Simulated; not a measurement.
{"formula": "AgZnPS4", "space_group": "I-4", "property": "orbital make-up of the electronic states", "method": {"name": "r²SCAN, with Löwdin's projections of the states", "program": "our DFT code", "known_error": "In our tests on 61 crystals, our DFT code and VASP agreed within 0.05 eV on a centre and 1 point on a share nine times in ten, but another choice of orbitals often changes a share by 10 to 60% of itself, and typically moves a centre by 0.1 eV, or by 0.3 for an early metal's d and 0.7 for a metal's p."}, "notes": ["Our DFT code projects the states on free atoms' orbitals, made orthogonal by Löwdin's method, and our own script averages over energy, so counts and shares are approximate.", "A shell's centre is the mean energy of the middle 80% of its filled states, over all its element's atoms, and its marks are the means around their 10% and 90% points. Its count includes its share of the bonds, so a formally empty shell has one too.", "In our tests against measurement (in arXiv:1505.05245 and arXiv:2007.11150), r²SCAN put the d states of Zn and Cd 1.6 to 3.2 eV too high.", "Energies are from the valence-band top, and states are counted down to −12 eV, or −17 for Zn 3d, P 3p and S 3p. A shell may have gaps between its marks, so its centre is a mean and needn't be a level. Weight in a distant band can pull a mark far out, and the centre too.", "The shares of the highest filled and the lowest empty state are means over any states that are degenerate with them. Those within 0.3 eV can differ, since a flatter band nearby can outweigh that state.", "The remaining notes are on the crystal's structure and ground state.", "r²SCAN puts Cu's and Ag's filled d levels too high, so such a compound's gap is typically 0.6 to 1.1 eV too narrow, and can close."], "caution": "Some of these results are doubtful; see the notes after them.", "values": {"filled_shells": {"Ag 4d": {"electrons_per_atom": 9.8, "centre_eV": -2.8, "lower_mark_eV": -4.2, "upper_mark_eV": -0.9}, "Zn 3d": {"electrons_per_atom": 10.0, "centre_eV": -6.6, "lower_mark_eV": -6.9, "upper_mark_eV": -5.6}, "P 3p": {"electrons_per_atom": 2.8, "centre_eV": null, "lower_mark_eV": null, "upper_mark_eV": -4.0}, "S 3p": {"electrons_per_atom": 4.7, "centre_eV": -2.95, "lower_mark_eV": -6.6, "upper_mark_eV": -0.6}}, "shares_within_0.3_eV_of_the_valence_band_top_percent": {"S 3p": 71, "Ag 4d": 24, "Zn 3d": 1, "P 3p": 1, "the rest": 4}, "shares_within_0.3_eV_of_the_conduction_band_bottom_percent": {"S 3p": 50, "P 3p": 3, "Ag 4d": 1, "the rest": 46}, "shares_of_the_highest_filled_state_percent": {"S 3p": 78, "Ag 4d": 18, "Zn 3d": 1, "the rest": 2}, "shares_of_the_lowest_empty_state_percent": {"S 3p": 54, "Ag 4d": 1, "the rest": 45}}, "structure": {"cell": {"a": 5.797, "c": 9.269}, "sites": [["Ag", "2a", 0, 0, 0], ["Zn", "2b", 0, 0, 0.5], ["P", "2c", 0, 0.5, 0.25], ["S", "8g", 0.2026, 0.2693, 0.3611]], "relaxed_in": "r²SCAN", "starting_structure": "a calculated one from the Open Quantum Materials Database"}, "ground_state": {"method": "r²SCAN", "program": "our DFT code", "energy_above_hull_meV_per_atom": 0, "magnetic_order": "none"}, "notes_on_the_results": {"notes": ["Part of P 3p lies far down, among the s bands, which pull its lower mark down to −13.5 eV, and can pull its centre too, which comes out at −8.02 eV, so neither is given as a value.", "The rest of the states lies in shells that aren't named, such as most elements' outer s, or in no orbital, as between the atoms. At the conduction-band bottom it is so large that the named shells are a poor description. Most metals' empty p shells aren't projected on, so their neighbours' counts and shares take in part of that weight."]}, "run_times": {"this_property": ["Our DFT code, r²SCAN single point with density of states (7 atoms, 6×6×6 k-mesh, 12×12×12 k-mesh for the density of states): 20 s on 16 vCPUs (AMD EPYC)."]}}